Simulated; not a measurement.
{"formula": "YSc2Al", "space_group": "P4/mmm", "property": "optical response and colour of a metal", "method": {"name": "r²SCAN", "program": "dft", "known_error": "In our tests on 21 metals, its reflectance near 633 nm missed the measured one by 4 percentage points in the median, but by 19 to 28 in copper, TiN and AuAl₂, and in an earlier test by 38 in VN."}, "notes": ["The spectrum is that of independent particles, without local fields or spin–orbit coupling. The free electrons' damping isn't calculated, but taken as 0.1 eV. The transitions between bands are smeared by 0.1 eV, and their lifetimes, which would smooth peaks and dips, are left out.", "A reflectance is a flat surface's at normal incidence, and the colour is that of its mirror reflection in daylight. They and ε are means over polarisations. The film is free-standing and has that mean ε, and the sunlight is AM1.5G. The sphere is far smaller than the wavelength, and a value for a range is a mean over photon energy. The dip is the lowest clear local minimum from 390 to 750 nm, and its place is only rough.", "These are the figures of the magnetic order that is given, and can change much with that order. The plasma energy and colour can be far off if the moments are false.", "The lowest plasmon is taken as the first energy at which ε₁ rises through zero with an ε₂ under 2, or under 5 if that zero is sharp. The strongest peak of energy loss can lie far higher. Over 8 eV ε₁ often grazes zero, so the plasmon can be many eV wide, and another zero could have counted. Its energy hasn't been tested against measurement."], "caution": "The crystal's structure or ground state is in some doubt; see the notes after the results.", "structure": {"cell": {"a": 4.551, "c": 4.582}, "sites": [["Y", "1a", 0, 0, 0], ["Sc", "2e", 0, 0.5, 0.5], ["Al", "1c", 0.5, 0.5, 0]], "relaxed_in": "r²SCAN", "starting_structure": "a calculated one from the Alexandria database"}, "values": {"unscreened_plasma_energy_of_free_electrons_eV": 3.01, "least_unscreened_plasma_energy_over_polarisations_eV": 2.84, "polarisation_of_plasmon_and_onset": "none, as they are those of the mean ε", "lowest_plasmon_eV": 12.96, "interband_onset_eV": null, "reflectance_percent": {"450 nm": 44, "550 nm": 53, "633 nm": 62, "650 nm": 63}, "permittivity_at_633_nm": {"ε1": -8.3, "ε2": 15}, "dip_in_reflectance": {"wavelength_nm": 410, "reflectance_percent": 40}, "interband_ε2": {"0.5 eV": 51, "0.75 eV": 38, "1 eV": 32, "1.25 eV": 38, "1.5 eV": 33, "2 eV": 14, "3 eV": 8.8, "5 eV": 6.2}, "plasmonic_quality_−ε1/ε2_at_633_nm": 0.54, "colour_CIELAB": {"L*": 79, "a*": 2, "b*": 11, "C*": 11}, "sunlight_absorbed_by_an_opaque_piece_percent": 41, "daylight_through_a_10_nm_film_percent": 34, "width_of_hyperbolic_range_eV": 0.0, "absorption_of_a_small_sphere_in_water_um2_per_um3": {"400 to 700 nm": 24, "700 to 1350 nm": 4.5}, "mean_interband_ε2_from_800_to_2500_nm": 37}, "ground_state": {"method": "r²SCAN", "program": "dft", "energy_above_hull_meV_per_atom": 65, "magnetic_order": "ferromagnetic"}, "notes_on_the_results": {"notes": ["The free electrons' plasma energy is 3.01 eV (3.1 across c and 2.8 along c). The mean ε₁ first rises through zero at 0.74 eV, but with an ε₂ of 41 that is too damped to count as a plasmon. The lowest zero that is sharp, or has little loss, is the plasmon at 12.96 eV.", "Up to 8 eV, the mean ε₂ of the transitions between bands has a local peak of 8.4 at 5.7 eV. It is already over 1 at 0.3 eV, the lowest energy that is looked at, so no onset is given. A clear window, in which it stays under 1 just above the plasmon, is looked for only where the plasmon lies under 5 eV.", "The absorption of a small sphere of it in water has no strong, clear peak between 0.5 and 5 eV, but rises to 66 μm² per μm³ by 5 eV. The sphere's plasmon needs ε₁ near −3.5 and a small ε₂.", "From 4.33 eV to 5.53 eV, ε₁ is negative for one polarisation and positive for another, and that is the widest of several such stretches. But to count as hyperbolic it has to be larger in size than ε₂ in both, and no such range is 0.05 eV wide. Within that stretch it comes nearest at 5.16 eV, where ε is 1.8 + 6.9i across c and −2.8 + 5.4i along c.", "The remaining notes are on the crystal's structure and ground state.", "Another structure of this formula, one from Alexandria in space group Immm, lies 18 meV per atom below the crystal.", "DFT often gives a metal weak moments that the real one lacks, so this one's may not be real."]}, "run_times": {"this_property": ["r²SCAN single point with independent-particle optics (4 atoms, 2,304 k-points, 1,152-point k-mesh for the optics, 63 bands, k·p interpolation between the k-points, spin-polarised): 2.0 min on 4 vCPUs (Intel Xeon)."]}}